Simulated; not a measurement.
{"series": "3.01 guests per nm² at the asymmetric 52.2° boundary (3 -4 0)/(2 -11 10) (Σ75) of RhAl (CsCl type)", "what_changes": "the guest", "about": "These values are gathered from the members' own records, and the series may have further members that aren't given here. A pair of members is compared in the methods that have both. The methods disagree on it if two put it in opposite orders, each by more than any stated margin, and it's otherwise too close to tell if one is within that margin. Signs are counted likewise. A percentage is null where the mean size is within the margin. Agreement between methods doesn't show that they're right.", "quantities": [{"quantity": "the added specific resistance at 300 K, in fΩ m²", "methods_and_checks": ["Plane-wave DFT, of one flat boundary in a small repeat, which r²SCAN relaxed from learned potentials' proposals. Clean, it has about 5.5 fΩ m² in r²SCAN. A resistance is from the Landauer transmission, and leaves out the perfect crystals' ballistic one. We found no usable measurement of what a known amount of an impurity adds to a boundary's resistance. On elemental metals' clean boundaries this method missed its lab check, as in earlier studies, since real polycrystals resisted up to several times as much. These energies haven't been compared with measurements."], "members": [{"member": "Al in place of Rh", "note": "The added resistance includes any change of the host's own form, which wasn't told apart from the guests' effect. In PBEsol: a crystal's potential in the slab strays from its bulk's by over 0.15 eV somewhere, so the slab may be too short.", "r²SCAN": -0.61, "PBEsol": -0.61, "LAK": -0.66}, {"member": "Rh in place of Al", "note": "The added resistance includes any change of the host's own form, which wasn't told apart from the guests' effect.", "r²SCAN": -0.45, "PBEsol": -0.32, "LAK": -0.63}], "agreement": {"margin": 0.09, "all methods": {"on_each_member's_sign": {"agree": 2, "disagree": 0}, "on_each_pair's_order": {"agree": 0, "disagree": 0, "too_close_to_tell": 1}}, "PBEsol against r²SCAN": {"on_each_member's_sign": {"agree": 2, "disagree": 0}, "on_each_pair's_order": {"agree": 1, "disagree": 0}, "mean_difference": 0.065, "mean_absolute_difference_as_percent_of_the_mean_size": 12.3, "mean_absolute_difference_in_changes_between_members_as_percent_of_their_mean_size": 81.3}, "LAK against r²SCAN": {"on_each_member's_sign": {"agree": 2, "disagree": 0}, "on_each_pair's_order": {"agree": 0, "disagree": 0, "too_close_to_tell": 1}, "mean_difference": -0.115, "mean_absolute_difference_as_percent_of_the_mean_size": 21.7, "mean_absolute_difference_in_changes_between_members_as_percent_of_their_mean_size": 81.2}}}, {"quantity": "the segregation energy from the bulk, in eV for each guest, which favours the boundary if negative", "methods_and_checks": ["Plane-wave DFT, of one flat boundary in a small repeat, which r²SCAN relaxed from learned potentials' proposals. Clean, it has about 5.5 fΩ m² in r²SCAN. A resistance is from the Landauer transmission, and leaves out the perfect crystals' ballistic one. We found no usable measurement of what a known amount of an impurity adds to a boundary's resistance. On elemental metals' clean boundaries this method missed its lab check, as in earlier studies, since real polycrystals resisted up to several times as much. These energies haven't been compared with measurements."], "members": [{"member": "Al in place of Rh", "note": "The added resistance includes any change of the host's own form, which wasn't told apart from the guests' effect. In PBEsol: a crystal's potential in the slab strays from its bulk's by over 0.15 eV somewhere, so the slab may be too short.", "r²SCAN": -2.34, "PBEsol": -2.29, "RPBE": -2.13}, {"member": "Rh in place of Al", "note": "The added resistance includes any change of the host's own form, which wasn't told apart from the guests' effect.", "r²SCAN": -1.41, "PBEsol": -1.25, "RPBE": -1.22}], "agreement": {"margin": 0.1, "all methods": {"on_each_member's_sign": {"agree": 2, "disagree": 0}, "on_each_pair's_order": {"agree": 1, "disagree": 0}}, "PBEsol against r²SCAN": {"on_each_member's_sign": {"agree": 2, "disagree": 0}, "on_each_pair's_order": {"agree": 1, "disagree": 0}, "mean_difference": 0.105, "mean_absolute_difference_as_percent_of_the_mean_size": 5.6, "mean_absolute_difference_in_changes_between_members_as_percent_of_their_mean_size": 11.8}, "RPBE against r²SCAN": {"on_each_member's_sign": {"agree": 2, "disagree": 0}, "on_each_pair's_order": {"agree": 1, "disagree": 0}, "mean_difference": 0.2, "mean_absolute_difference_as_percent_of_the_mean_size": 10.7, "mean_absolute_difference_in_changes_between_members_as_percent_of_their_mean_size": 2.2}}}]}